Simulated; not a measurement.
{"material": "amorphous B₅₆Si₂₂H₁₄O₈ at 1.694 g/cm³", "nominal_atomic_percent": {"B": 56.0, "H": 14.0, "O": 8.0, "Si": 22.0}, "how_its_cells_were_made": "Learned potentials (NEPs) cooled 6 melts of about 112 atoms (starting temperature 2200 to 2500 K) at 4.7 to 22 K/ps, at the stated density. Of several coolings of each, the amorphous one of lowest energy was annealed by the learned potential PET-MAD. The amorphous ones were 6 from NEP89. VASP, in r²SCAN+rVV10 without spin, then relaxed each glass's atoms at 0 K. Springs hindered gas molecules from forming while it was hot, and O from bonding to C or H. The density is an input. So fast a quench leaves far more dangling bonds than a real film has, and the composition may really crystallise or unmix.", "cell": "Number 4 of 6. One cell's values scatter about the glass's.", "atoms_in_the_cell": {"B": 61, "H": 15, "O": 9, "Si": 24}, "structure": {"method": "A learned potential's quench, last relaxed in r²SCAN+rVV10 by our DFT code.", "cubic_cell_side_angstrom": 11.352, "positions_angstrom": {"B": [[1.13, 7.46, 7.86], [6.91, 2.18, 8.44], [8.14, 11.04, 7.71], [10.78, 7.47, 4.8], [7.59, 8.49, 1.32], [1.91, 6.46, 3.52], [9.89, 2.94, 3.41], [7.33, 0.57, 8.99], [1.1, 7.91, 4.18], [0.12, 6.73, 3.28], [7.65, 2.37, 6.8], [9.77, 5.43, 0.51], [9.76, 0.49, 7.5], [3.03, 2.45, 10.13], [1.31, 8.93, 7.02], [2.83, 4.72, 11.04], [9.45, 2.21, 6.86], [6.08, 1.64, 3.19], [7.52, 9.3, 8.01], [0.76, 1.38, 2.05], [8.27, 5.94, 10.81], [7.95, 7.68, 10.99], [6.89, 0.86, 7.25], [2.51, 6.51, 7.85], [9.49, 8.6, 5.05], [8.63, 0.27, 4.6], [7.61, 10.52, 3.52], [2.57, 8.35, 8.01], [3.51, 8.97, 11.32], [10.63, 5.72, 4.44], [7.64, 1.0, 3.36], [11.05, 6.19, 6.06], [9.21, 9.92, 3.96], [6.3, 11.26, 2.77], [0.82, 7.6, 5.92], [9.36, 1.34, 3.28], [6.93, 1.68, 1.62], [8.18, 4.69, 0.65], [6.79, 3.64, 1.26], [10.28, 0.01, 3.99], [8.43, 3.08, 8.26], [2.13, 5.25, 4.86], [10.69, 0.56, 2.41], [1.88, 6.98, 0.23], [2.3, 6.99, 5.14], [0.47, 4.76, 5.43], [9.61, 11.17, 1.35], [9.16, 0.48, 9.16], [7.19, 10.35, 9.44], [7.9, 0.04, 1.87], [10.39, 10.17, 2.6], [5.31, 0.95, 1.81], [0.8, 5.09, 3.7], [8.74, 9.8, 2.13], [1.51, 6.03, 6.39], [9.84, 2.01, 8.59], [9.16, 8.16, 0.97], [8.43, 0.78, 6.27], [8.28, 1.95, 9.59], [7.63, 8.85, 9.76], [6.44, 0.01, 1.0]], "H": [[10.86, 2.39, 9.08], [3.05, 8.86, 8.97], [4.18, 1.16, 1.58], [5.49, 2.35, 3.94], [11.31, 9.45, 2.41], [5.86, 0.43, 6.83], [5.77, 3.69, 0.64], [5.94, 2.79, 8.74], [5.17, 7.58, 2.83], [3.05, 4.5, 4.88], [2.69, 6.54, 2.63], [1.39, 9.01, 3.83], [3.95, 5.06, 10.81], [3.04, 5.82, 8.66], [3.79, 2.77, 9.27]], "O": [[1.79, 0.86, 1.34], [2.7, 10.08, 0.05], [2.75, 1.12, 10.28], [4.87, 9.07, 11.16], [0.68, 7.57, 0.51], [1.88, 5.6, 0.11], [2.44, 3.4, 10.93], [0.45, 11.27, 10.6], [3.03, 7.69, 0.05]], "Si": [[10.07, 3.51, 1.26], [6.65, 7.4, 2.71], [8.25, 2.58, 0.2], [10.16, 5.75, 9.85], [8.97, 4.61, 4.03], [8.06, 5.0, 8.94], [7.31, 5.14, 2.5], [6.16, 8.32, 6.7], [0.18, 0.68, 5.39], [7.45, 8.51, 4.67], [10.17, 11.07, 10.75], [7.6, 4.13, 5.84], [11.22, 10.32, 6.86], [9.13, 8.65, 7.07], [0.49, 3.32, 2.72], [7.15, 6.11, 7.08], [10.77, 2.96, 5.4], [3.67, 7.8, 6.44], [10.74, 7.77, 8.75], [6.4, 9.61, 0.01], [10.73, 7.0, 1.43], [1.92, 0.12, 11.25], [9.54, 6.19, 7.37], [9.59, 8.88, 10.44]]}}, "density": {"method": "It's an input.", "g_per_cm3": 1.69}, "pressure": {"method": "The static pressure at that density, in r²SCAN+rVV10 by our DFT code.", "known_error": "It was within 1.5 GPa of VASP's in 19 films. It depends on the quench, and isn't a prediction of a deposited film's stress.", "gpa": -2.9}, "thermal_conductivity": {"method": "Calculated by the harmonic theory of Allen and Feldman, in r²SCAN+rVV10 without spin, by our plane-wave PAW DFT code. That relaxed the cell's atoms again at its volume, to 0.003 eV/Å, and found its force constants by perturbation theory, at 500 eV and the k-point (¼, ¼, ¼). They were interpolated to 4×4×4 wavevectors. The long-ranged forces of the Born charges are left out in this cell, and the levels there are smeared by 0.05 eV. A mode's diffusivity sums its couplings to the others by the heat flux, and we gave that sum's delta function a Gaussian's standard deviation of 1.8 meV, which is four spacings of the lower half of the modes. The modes have Bose–Einstein statistics, and the structure is frozen at every temperature. Anharmonicity, the long free paths of sound waves, any electrons' heat and a film's interfaces are left out.", "known_error": "It failed its check, and can read far too low. For 17 films of silicon nitride, silicon and carbon at room temperature, it gave a median 0.7 of the measured value, and 0.4 to 1.0 for eight in ten. It told them apart no better than one constant does. Hydrogenated silicon came out at a third of the measured value, and a bulk diamond-like carbon at under a tenth. Three carbon films read 0.8 to 1.5 at room temperature, and 0.4 to 0.9 at 100 K.", "cautions": ["Some of these results are doubtful; see the notes after them."], "at_300_k_w_per_m_k": 0.511, "along_x_y_and_z_at_300_k_w_per_m_k": [0.316, 0.685, 0.532], "by_temperature_w_per_m_k": {"100 K": 0.277, "150 K": 0.374, "200 K": 0.438, "250 K": 0.481, "300 K": 0.511, "400 K": 0.55, "500 K": 0.572, "600 K": 0.586}, "notes_on_the_results": {"cautions": ["In this cell, halving or doubling the Gaussian changes the value at 100 K by 10%.", "Its response to a field was very uneven, or off by over 10% by the program's estimate, so it was run again without the field."]}}, "notes_on_the_results": {"remarks": ["The cells that count have small voids, as 3% of their volume lies over 2.5 Å from any atom."]}, "run_times": ["r²SCAN+rVV10 relaxation, perturbation theory with a field and Allen–Feldman sums in our DFT code (109 atoms): 749 s on 16 vCPUs (AMD EPYC).", "r²SCAN+rVV10 relaxation, perturbation theory and Allen–Feldman sums in our DFT code (109 atoms): 526 s on 16 vCPUs (AMD EPYC)."]}